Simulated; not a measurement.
{"step": "Al(CH3)(Cp)* → Al(Cp)* + CH3*", "abbreviations": {"Cp": "cyclopentadienyl, C5H5"}, "face": "RuAl(110)", "about": "Part of a network of reactions for the thermal atomic layer deposition of RuAl on itself. The slab was cut from the crystal at rev-vdW-DF2's lattice (a = 2.993 Å), and is 6.3 Å thick, with its lowest 50% of atoms held and Al and Ru outermost. In rev-vdW-DF2 its surface energy is 42% above that of the lowest face that was tried, (100), at chemical potentials midway between those of the film's equilibria with its two neighbouring solids. In rev-vdW-DF2's tests of this slab with Cl, CO and an adatom, a finer k-mesh than the energies' moved an energy of adsorption by up to 0.007 eV (0.4%), a wider cell (where the site was the same) by 0.01 eV (0.6%), and more held layers by 0.05 eV (2.7%), where the percentages are of those energies' mean size. The clean slab has no moment in rev-vdW-DF2, but r²SCAN+rVV10 has a magnetic state that is 1 meV an atom lower, which isn't used.", "method": "Plane-wave PAW DFT in our DFT code. rev-vdW-DF2 made the structures and vibrations, from starts that learned potentials proposed, and r²SCAN+rVV10, optB88-vdW and RPBE are single points on those structures. optB88-vdW is close kin to rev-vdW-DF2, so their agreement shows little, and RPBE has no dispersion, so it binds large fragments too weakly. A star marks what is adsorbed. Each fragment is alone in its cell on a clean face, where a film that grows is crowded and rough. Energies are electronic, with no zero-point energy unless they say so. The slab is Al32Ru32, with its lowest 32 atoms held, in a cell of 1.01 nm² by 25 Å, with a dipole correction. Its k-mesh is 2×2 shifted for structures and 3×3 for energies, which are extrapolated from a Gaussian smearing of 0.2 eV. Each energy had a search for lower electronic states. rev-vdW-DF2's also tested for a magnet, and the other methods have spin only where it found one. Wavenumbers are with the slab held still, so by the reduced mass the stretch of a bond to one of its atoms is too low, by up to about half where that atom is much the lighter. Reactants and products are each at their lowest found, and apart, from runs that aren't among those timed here. Atoms count as bonded within 1.22 times the sum of their covalent radii plus 0.1 Å, and hollows of different stacking aren't told apart.", "search": "The learned potential PET-MAD began 18 scans and 40 guesses with the bonds half made, and refined the lowest, which it also tried at 24 other places. Another learned potential climbed from 32 copies of the lowest tops. DFT tried 1 of the lowest paths, and a lower one may exist. Moves between sites and conformers are taken to be faster than the step. One calculator jumped between all these structures, which is the likely cause of any warning on its trajectory's energy.", "known_errors": ["Against 15 barriers of small molecules on Ru, Rh, Ir and NiAl, derived from measurements (three are those of functionals that match molecular beams, one of them RPBE), the mean absolute error was 0.41 eV (46% of the mean size) in rev-vdW-DF2, 0.50 (55%) in r²SCAN+rVV10, 0.35 (39%) in optB88-vdW and 0.16 (18%) in RPBE. On average rev-vdW-DF2 put the 7 from the gas 0.56 eV (77%) too low, the 5 splittings on the surface 0.29 eV (31%) too low and the 3 recombinations 0.28 eV (22%) too high. In rev-vdW-DF2, 29 differences between them of over 0.2 eV (0.87 on average) were 58% off, and 86% had the right sign. So rev-vdW-DF2 missed our pass mark (0.2 eV and 25%, with differences under 50% off and 85% right in sign). RPBE met it. Trends between faces are barely tested. No measured case had a halogen, a precursor or a large ligand, or was on Mo or a silicide.", "In all 26 whole reactions that were checked against tabulated enthalpies (of metal halides, carbonyls and RuO₄), all four methods put the way from the gaseous precursor to the film too far uphill, by a mean 1.6 to 1.9 eV a molecule (47% to 57% of the mean size). Their spread doesn't show this error, and how it's shared among the steps is unknown.", "A random 162 steps were searched again on PET-MAD alone, about three times as hard and from another seed. In rev-vdW-DF2 its top was over 0.1 eV lower (about 14% of a typical barrier) in 24, and that much higher in 11. Only 10 of the lower ones were converged saddles that lead to the products, and those were at most 0.5 eV lower.", "As a test of the program alone, VASP made r²SCAN+rVV10 single points on the same structures for 1099 steps of smaller fragments without spin. Its barriers differed from our DFT code's by a mean 0.004 eV (0.6% of their mean size), and by at most 0.03."], "outcome": "The top is a saddle that was converged on DFT's forces, with a negative curvature along its mode. DFT relaxations from its two sides gave the structures before and after it. Those could stop at 0.05 eV/Å, so either may be a shelf and no true minimum.", "top_above_the_reactants_eV": {"rev-vdW-DF2": 0.51, "r²SCAN+rVV10": 0.54, "optB88-vdW": 0.54, "RPBE": 0.75, "range": "0.24 eV, 41% of their mean size (0.03 eV without RPBE)"}, "reaction_energy_eV": {"rev-vdW-DF2": 0.32, "r²SCAN+rVV10": 0.32, "optB88-vdW": 0.41, "RPBE": 0.61, "range": "0.29 eV, 70% of their mean size (0.09 eV without RPBE)", "signs": "agree"}, "rates": {"about": "By transition-state theory, at kT/h over the highest in free energy of the top and the two sides, with no tunnelling, diffusion or count of equivalent paths. Where two fragments meet, a constant is per site, and is to be multiplied by both coverages. The adsorbate's atoms vibrate harmonically on a rigid slab, with imaginary modes and those under 50 cm⁻¹ raised to that, which understates the entropy of what is loosely bound.", "°C": [200, 300, 400], "forward": {"rev-vdW-DF2_zero_point_change_to_the_top_eV": -0.02, "rev-vdW-DF2_prefactor_over_the_top_at_300_°C_per_s": "5.4e+11", "log10_rate_constant_per_s": {"rev-vdW-DF2": [6.5, 7.4, 8.1], "r²SCAN+rVV10": [6.2, 7.2, 7.8], "optB88-vdW": [6.2, 7.2, 7.8], "RPBE": [4.0, 5.3, 6.3], "range": [2.5, 2.1, 1.8], "range_without_RPBE": [0.3, 0.2, 0.3]}}, "backward": {"rev-vdW-DF2_zero_point_change_to_the_top_eV": 0.02, "rev-vdW-DF2_prefactor_over_the_top_at_300_°C_per_s": "5.0e+12", "log10_rate_constant_per_s": {"rev-vdW-DF2": [10.4, 10.8, 11.1], "r²SCAN+rVV10": [10.1, 10.6, 10.9], "optB88-vdW": [11.1, 11.4, 11.6], "RPBE": [10.9, 11.2, 11.5], "range": [1.0, 0.8, 0.7], "range_without_RPBE": [1.0, 0.8, 0.7]}}}, "in_rev-vdW-DF2": {"apart": {"Al(CH3)(Cp)*": "Al to 2 Al and 2 Ru; C to 1 Ru (×4); C to 1 Al", "Al(Cp)*": "Al to 2 Al and 2 Ru; C to 1 Ru (×4)", "CH3*": "C to 1 Al and 2 Ru"}, "along_the_path": {"before": {"eV_against_the_top_on_the_structures_mesh": -0.31, "parting_Al1–C2_Å": 2.0, "bonded": "Al to 1 Al and 2 Ru; C to 1 Ru (×4)"}, "top": {"eV_against_the_top_on_the_structures_mesh": 0.0, "parting_Al1–C2_Å": 2.51, "bonded": "Al to 1 Al and 2 Ru; C to 1 Ru (×5)"}, "after": {"eV_against_the_top_on_the_structures_mesh": -0.18, "parting_Al1–C2_Å": 3.13, "bonded": "Al to 1 Al and 2 Ru; C to 2 Ru; H to 1 Ru; C to 1 Ru (×4)"}}, "at_the_top": {"bonds_to_the_slab_Å": {"Al1–Ru(s)": [2.44, 2.46], "Al1–Al(s)": [2.56], "C2–Ru(s)": [2.24], "C6–Ru(s)": [2.32], "C10–Ru(s)": [2.34], "C12–Ru(s)": [2.23], "C14–Ru(s)": [2.23]}, "own_bonds_Å": {"Al1–C2": 2.51, "Al1–C8": 2.06, "C6–C8": 1.53, "C8–C10": 1.53, "C10–C12": 1.43, "C6–C14": 1.43, "C12–C14": 1.48}, "bader_charge_e": 0.14, "bader_charges_e": {"Al1": 1.59, "C2": -0.37, "C6": -0.14, "C8": -0.6, "C10": -0.14, "C12": -0.14, "C14": -0.14}, "work_function_eV": {"clean": 4.91, "with_it": 4.08}, "d_band_centre_of_the_bonded_atoms_when_clean_eV": -0.83, "largest_move_of_a_slab_atom_Å": 0.19, "wavenumbers_cm-1": "155i 121 128 160 167 210 215 238 297 305 325 379 386 554 567 608 688 719 726 769 773 847 884 896 944 956 988 1030 1042 1133 1196 1218 1288 1304 1349 1361 1393 2630 2834 2870 2962 3054 3063 3074 3078", "structure_Å": "Al1 0.00 0.00 1.82; C2 -1.87 -1.63 2.19; H3 -2.45 -2.60 2.12; H4 -2.54 -0.94 2.72; H5 -1.06 -1.92 2.90; C6 1.59 -2.59 2.29; H7 0.84 -3.26 2.72; C8 1.54 -1.10 2.63; H9 1.44 -1.03 3.74; C10 2.96 -0.64 2.30; H11 3.32 0.30 2.72; C12 3.81 -1.79 2.20; H13 4.83 -1.81 2.60; C14 2.96 -3.00 2.20; H15 3.32 -3.95 2.60; Al(s) 1.28 -0.93 -0.19; Ru(s) 0.41 1.61 0.01; Ru(s) -1.43 -0.98 0.10; Ru(s) 2.12 -3.32 0.15; Ru(s) 3.83 -0.92 0.15"}}, "doubts": ["Some of these results are doubtful; see the notes after them."], "notes_on_the_results": {"doubts": ["Al(CH3)(Cp)* has a ring that lies on the slab, and holds its Al by only one carbon, so it's well on the way to splitting.", "Al(Cp)* has a ring that lies on the slab, and holds its Al by only one carbon, so it's well on the way to splitting."]}, "run_times": ["a search for a fragment's poses with the learned potential PET-MAD (79 atoms): 609 s on 16 vCPUs (AMD EPYC).", "a search for a step's saddles with the learned potential PET-MAD (79 atoms): 1,590 s on 16 vCPUs (AMD EPYC).", "rev-vdW-DF2 search for a saddle and its ends in our DFT code, with the learned potential PET-MAD choosing the steps (79 atoms): 450 s on 16 vCPUs (Intel Xeon).", "rev-vdW-DF2 relaxation of a slab in our DFT code (64 atoms): 22 s on 16 vCPUs (AMD EPYC).", "rev-vdW-DF2 single point on a slab in our DFT code, with a search for lower electronic states, 3 runs (64 to 79 atoms): 15 to 615 s each on 16 vCPUs (AMD EPYC, Intel Xeon).", "r²SCAN+rVV10 single point on a slab in our DFT code, with a search for lower electronic states, 2 runs (64 to 79 atoms): 134 to 202 s each on 16 vCPUs (Intel Xeon).", "optB88-vdW single point on a slab in our DFT code, with a search for lower electronic states, 2 runs (64 to 79 atoms): 29 to 46 s each on 16 vCPUs (AMD EPYC, Intel Xeon).", "RPBE single point on a slab in our DFT code, with a search for lower electronic states, 2 runs (64 to 79 atoms): 24 to 69 s each on 16 vCPUs (AMD EPYC, Intel Xeon).", "searches for saddles and their ends with a learned potential, and not DFT (79 atoms): 25 s on one shared H100.", "rev-vdW-DF2 force constants of an adsorbate by finite differences in our DFT code, 3 runs (79 atoms): 267 to 830 s each on 16 vCPUs (AMD EPYC, Intel Xeon)."]}